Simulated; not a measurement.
{"title": "A matched pair for the selective deposition of Ru: Ru(tmm)(CO)₃, with BuSH as the inhibitor, on Ru(0001) and on Ta₂O₅", "precursor": "Ru(tmm)(CO)₃ [tricarbonyl(trimethylenemethane)ruthenium]", "inhibitor": "BuSH [butanethiol]", "co-reactant": "H₂ [hydrogen]", "series": ["Selective deposition: Ru(tmm)(CO)₃ [tricarbonyl(trimethylenemethane)ruthenium], after each inhibitor, on two surfaces. The first is bare Ru(0001), and the second is amorphous Ta₂O₅ with 4.7 OH per nm²", "Selective deposition: Ru(tmm)(CO)₃ [tricarbonyl(trimethylenemethane)ruthenium], after BuSH [butanethiol], on two surfaces. The first is bare Ru(0001), and the second is each member in turn"], "method": "Plane-wave PAW DFT, on periodic slabs. Learned potentials quenched any glass and proposed the poses and paths, and r²SCAN+rVV10 refined the lowest, so it gives the structures, bond lengths and charges. The other functionals' energies are single points on those structures, with hybrids only where the slab has a gap. A lower pose or path may exist, and only a few sorts of first reaction were searched. On a layer those were up to three sorts at what is left of the surface, and one attack on the inhibitor.", "known_errors": "Such calculations failed our test of whether they predict a measured selectivity. A kinetic rule, which we fixed beforehand, turned their energies into a call of growth on one surface, on the other, or with no selectivity. It was right for 22 of 50 published cases (44%), where always saying “no selectivity” is right for 25. Of the 25 selective cases it got 6 and had 3 backwards, and it called 9 of the other 25 selective. Where all the functionals agreed it was right for 19 of 38. On 24 further cases it got 11, as does that same guess. This tests the slabs, the energies and that rule together, and says nothing of any one energy's accuracy. The simpler comparisons of rates that are given here weren't tested themselves, and neither they nor the methods' agreement should be read as a forecast of whether or where a film grows. Each surface is one small, ideal patch, which is taken to stay as it is. A rate is that of the most reactive site that was found, however scarce, so a face with few such sites can seem as reactive as one with many. Steps, grain boundaries, dirt, later reactions, the precursor's decomposition in the gas and the growth of nuclei are left out, so a ratio of first steps' rates isn't a film's selectivity. This method's transition states missed our check against measurements: r²SCAN+rVV10 put 18 of 19, mostly of small molecules on silicon and metals, lower against the gas than experiments do, and was off by 0.38 eV on average (76% of their mean size, or 3.7 decades in a rate at 250 °C), and rev-vdW-DF2 by 0.30 eV (59%). A second check judged r²SCAN+rVV10's mean errors by pass marks that we fixed beforehand. Its measurements are mostly of small molecules, and its desorptions mostly of weakly bound ones, near 200 K. The 55 free-energy barriers to desorption from metals were 22% off, mostly too high, which passes, but is no better than guessing one value for all (rev-vdW-DF2 was 30% off, mostly too low, and misses). Without Au and Ag r²SCAN+rVV10's error is 32%, which would miss. The 31 on bare oxides and graphite were 18% off, which passes (rev-vdW-DF2 was 29% off, and misses). The 20 prefactors of desorption were 1.5 decades off, mostly too high, which only just passes, but is no better than guessing one value for all. The 16 free-energy barriers to a first reaction on metals were 26% off, mostly too low, which misses (rev-vdW-DF2 was 26% off, mostly too low, and misses). The 14 free-energy barriers to a layer's decomposition on metals were 51% off, mostly too high, which misses, and is no better than guessing one value for all (rev-vdW-DF2 was 50% off, and misses). The worst was four times too high, in a perfect layer that left its fragments no free site, and 3 more layers gave no value. The 10 chances that a precursor reacts at a collision were 4.2 decades off, too high in 8, which misses, and is no better than guessing one value for all (rev-vdW-DF2 was 4.0 decades off, too high in 8, and misses). About half of those references are our estimates from the dose that saturates a face, whereas the calculation is for its best site. The 12 chances that H₂ or CH₄ reacts at a collision with a metal were 1.6 decades off, too high in 12, which passes (rev-vdW-DF2 was 1.0 decades off, too high in 10, and passes). The 43 full layers' densities were 27% off, which misses. On metals the outcome was right for 42 of 43 molecules that react on heating, and 18 of 27 that leave whole, which misses. Another 5 of its slowest cases hadn't ended. No rate was checked for a precursor of Mo, Ru or Hf, on a native oxide, or for any precursor on a layer. The Ta₂O₅ slab isn't in its lowest form. The values here count from the slab as it was prepared, unless they say otherwise.", "definitions": "Energies are electronic ones, in eV, with no zero-point term. A binding energy, a top and a reaction energy count from the surface and the molecule apart, and are negative where they lie lower. A reaction's top is its highest saddle, or what stands in for one, and its products may lie higher still. Its barrier is that top above the whole molecule's bound state, as it's given. No barrier was searched between that state and the gas or a path's start, so the desorption barrier is taken as the binding's size. A reaction's values are those of the site where its path was followed, and its product may lie lower at another. A table of the fastest reaction's rates takes each method's own fastest at each temperature. But on a layer each reaction's way in from the gas was followed too, and gives the top where it's the harder step. A layer's loss counts from the intact layer, with any co-reactant apart. It's that of one of the better-held molecules, so a weaker one may go sooner, and the last ones later. A method that has no value for it is given r²SCAN+rVV10's in the fates. Those and the uptakes are a freshly dosed layer's, before any co-reactant. A star marks what is bound to the surface, and ·H a molecule or ligand that has taken up a hydrogen.", "rates": {"about": "Rates are by transition-state theory, from each named method's energies on r²SCAN+rVV10's structures, with a value for each temperature. The spread is the range of the methods' logarithms. rev-vdW-DF2 and optB88-vdW are close kin, so their agreement shows little. Gases are ideal, with their translation, rigid rotation, symmetry number and spin. Calculated vibrations are r²SCAN+rVV10's harmonic ones, of the whole molecule and of the surface's light atoms that it engages. A small imaginary one counts as real, and any under 50 cm⁻¹ is raised to that. Estimated vibrations come from a rule of ours, which turns a gas's rigid motions into soft vibrations and is fitted to calculated ones, so their prefactors are only typical ones. On 919 calculated states, most of them outside that fit, it misses the free energy's thermal part by 12% on average (about 13-fold in a rate at 280 °C), and by far more with bulky ligands, so it's shifted to match a like calculated state where there is one. For a bulky precursor that is bonded or reacting on an insulator's layer, that shift instead comes from fits of ours to how tightly its structure is held, made on about 4,000 calculated states. With each face left out in turn, they miss those states' thermal part by 5% on average (about threefold in a rate at 250 °C). They're less sure in the most crowded states, and at a top that is no saddle. On a conductor's layer the same fits are used, and are less sure, since they were made on insulators. They're corrected there by half of their mean miss on the clean face, for that precursor or else for others. Every site is taken to cover 0.2 nm², to match the calculated one, to ignore its neighbours and to trap each molecule that strikes it while it's empty. Desorption follows from that by detailed balance. “At once” marks a constant over kT/h, about 10¹³ s⁻¹, where this theory fails and no spread is given. A reaction's rate is how fast an unreacted site is converted for good, if that were its only reaction. A product can fall back until its by-product leaves, or until a further step uses it up, which is assumed to take a second. Only the time that a site spends unreacted is counted, so a rate can exceed that step's. A layer's group that leaves as a molecule counts as lost only once it's in the gas. An H atom that splits off an arriving molecule on a metal is assumed not to return. The rate includes the wait for a molecule, so it can't exceed the collisions, and methods that all reach that limit may still differ on the barrier. Tunnelling, other conformers and a weakly bound molecule's free gliding are left out, so the spread isn't the whole error. These are single steps on an ideal face, and not rates of growth.", "celsius": [150, 250, 350], "pressures_Pa": {"precursor": 10, "inhibitor": 100, "co-reactant": 100}}, "surfaces": {"Ru(0001)": {"is": "bare Ru(0001)", "work_function_eV": {"r²SCAN+rVV10": 5.15}}, "Ta₂O₅": {"is": "amorphous Ta₂O₅ with 4.7 OH per nm²", "note": "This is one patch of 1.3 nm² of one glass, whose sites differ from each other and from other patches'.", "slab's_band_edges_from_the_vacuum_eV": {"r²SCAN+rVV10": {"highest_filled": -6.63, "lowest_empty": -2.87}, "HSE06-D3(BJ)": {"highest_filled": -7.41, "lowest_empty": -2.54}}}}, "precursor_on_the_clean_surfaces": {"Ru(0001)": {"cell": "1.01 nm², 64 atoms before the gas, 3×3 k-points and 540 eV", "doubts": ["Some of these results are doubtful; see the notes after them."], "whole_molecule": {"held_by": "10 bonds between its C and the face's Ru, 3 bonds between its Ru and the face's Ru and 1 bond between its O and the face's Ru", "shortest_distances_Å": {"its C to the face's Ru": 2.0, "its Ru to the face's Ru": 2.66, "its O to the face's Ru": 2.19}, "its_most_stretched_bond": "Ru–C, by 61%", "bader_charge_of_the_bound_molecule_e": -1.39, "binding_energy_eV": {"r²SCAN+rVV10": -4.17, "rev-vdW-DF2": -3.54, "optB88-vdW": -3.2, "spread": "0.97 eV (23%)"}, "vibrations": "calculated", "desorption": {"log10_prefactor_per_second_at_250_C": 18.9, "log10_rate_constant_per_second": {"r²SCAN+rVV10": [-32.3, -22.5, -15.8], "rev-vdW-DF2": [-24.7, -16.3, -10.7], "optB88-vdW": [-20.7, -13.1, -8.0], "spread": [11.6, 9.4, 7.8]}}}, "fastest_reaction_by_r²SCAN+rVV10_at_250_C": {"equation": "Ru(tmm)(CO)₃ → C₇H₅O₃Ru* + H*, by C–H scission", "doubts": ["Its top is the highest structure on the lowest way through all that DFT's search calculated, and may be no true saddle.", "Some of these results are doubtful; see the notes after them."], "sort": "scission of one of its C–H bonds", "lengths_at_its_top_Å": {"C–H, parting": 1.57}, "bader_charge_of_the_gas's_atoms_at_its_end_e": -1.74, "reaction_energy_eV": {"r²SCAN+rVV10": -4.55, "rev-vdW-DF2": -3.88, "optB88-vdW": -3.49, "spread": "1.06 eV (23%)"}, "vibrations": "calculated", "log10_prefactor_per_second_at_250_C": 13.1, "notes_on_the_results": {"doubts": ["An approximate top stands in for its transition state, so its rate is rough."]}}, "other_reactions": [{"equation": "Ru(tmm)(CO)₃ → Ru(tmm)(CO)₂* + CO*", "doubts": ["Some of these results are doubtful; see the notes after them."], "r²SCAN+rVV10": {"reaction_energy_eV": -4.26}, "notes_on_the_results": {"doubts": ["At 250 °C its product mostly falls back.", "Its top has no imaginary vibration among the atoms that were moved, so it's very flat, or needs more of the face to move.", "Its reaction energy is that of a lower form of the product, to which no way was calculated."]}}], "notes_on_the_results": {"doubts": ["The bound molecule has a bond far longer than in the gas (Ru–C, by 61%), so it's only loosely called whole. Its binding, and the barriers that count from it, are those of a molecule that has already opened or partly come apart."]}}, "Ta₂O₅": {"cell": "1.27 nm², 102 atoms before the gas, 1×1 k-points and 540 eV", "whole_molecule": {"held_by": "1 hydrogen bond between its O and the face's H", "shortest_distances_Å": {"its O to the face's H": 2.14}, "bader_charge_of_the_bound_molecule_e": 0.0, "binding_energy_eV": {"r²SCAN+rVV10": -0.96, "rev-vdW-DF2": -0.75, "optB88-vdW": -1.06, "HSE06-D3(BJ)": -1.12, "ωB97M-V": -1.04, "spread": "0.37 eV (39%)"}, "vibrations": "calculated", "desorption": {"log10_prefactor_per_second_at_250_C": 17.5, "log10_rate_constant_per_second": {"r²SCAN+rVV10": [7.3, 9.3, 10.6], "rev-vdW-DF2": [9.9, 11.4, 12.4], "optB88-vdW": [6.1, 8.3, 9.8], "HSE06-D3(BJ)": [5.5, 7.8, 9.3], "ωB97M-V": [6.4, 8.5, 10.0], "spread": [4.4, 3.6, 3.1]}}}, "fastest_reaction_by_r²SCAN+rVV10_at_250_C": {"equation": "O–H* + Ru(tmm)(CO)₃ → O–Ru(CO)₃(tmm·H)*", "doubts": ["Some of these results are doubtful; see the notes after them."], "sort": "addition of the face's O–H to its tmm ligand and its Ru", "lengths_at_its_top_Å": {"O–H, parting": 1.45, "H–C, forming": 1.35, "Ru–O, forming": 3.2}, "bader_charge_of_the_gas's_atoms_at_its_end_e": 0.71, "reaction_energy_eV": {"r²SCAN+rVV10": -1.41, "rev-vdW-DF2": -1.19, "optB88-vdW": -1.57, "HSE06-D3(BJ)": -1.49, "ωB97M-V": -1.54, "spread": "0.38 eV (27%)"}, "vibrations": "calculated", "log10_prefactor_per_second_at_250_C": 12.9, "notes_on_the_results": {"doubts": ["A path with a saddle 0.24 eV lower was passed over, for its poorer product or its other stages.", "Its reaction energy is that of a lower form of the product, to which no way was calculated."]}}, "other_reactions": [{"equation": "Ru(tmm)(CO)₃ → Ru(tmm)(CO)₂* + CO", "r²SCAN+rVV10": {"reaction_energy_with_the_by_product_in_the_gas_eV": 0.4}}]}}, "inhibitor_on_the_clean_surfaces": {"Ru(0001)": {"cell": "1.01 nm², 64 atoms before the gas, 3×3 k-points and 510 eV", "whole_molecule": {"held_by": "2 bonds between its S and the face's Ru", "shortest_distances_Å": {"its S to the face's Ru": 2.3}, "bader_charge_of_the_bound_molecule_e": -0.01, "binding_energy_eV": {"r²SCAN+rVV10": -2.08, "rev-vdW-DF2": -1.77, "optB88-vdW": -1.71, "spread": "0.37 eV (18%)"}, "vibrations": "calculated", "desorption": {"log10_prefactor_per_second_at_250_C": 18.3, "log10_rate_constant_per_second": {"r²SCAN+rVV10": [-5.8, -1.2, 1.9], "rev-vdW-DF2": [-2.1, 1.8, 4.5], "optB88-vdW": [-1.4, 2.4, 4.9], "spread": [4.4, 3.6, 3.0]}}}, "fastest_reaction_by_r²SCAN+rVV10_at_250_C": {"equation": "BuSH → SBu* + H*, by S–H scission", "sort": "scission of its S–H bond", "lengths_at_its_top_Å": {"S–H, parting": 1.4}, "bader_charge_of_the_gas's_atoms_at_its_end_e": -0.54, "reaction_energy_eV": {"r²SCAN+rVV10": -3.55, "rev-vdW-DF2": -3.14, "optB88-vdW": -3.02, "spread": "0.53 eV (15%)"}, "vibrations": "calculated", "log10_prefactor_per_second_at_250_C": 12.3}, "other_reactions": [{"equation": "BuSH → C₄H₉S* + H*, by C–H scission", "doubts": ["Some of these results are doubtful; see the notes after them."], "r²SCAN+rVV10": {"reaction_energy_eV": -2.51}, "notes_on_the_results": {"doubts": ["Its reaction energy is that of a lower form of the product, to which no way was calculated."]}}]}, "Ta₂O₅": {"cell": "1.27 nm², 102 atoms before the gas, 1×1 k-points and 540 eV", "whole_molecule": {"held_by": "1 bond between its S and the face's Ta", "shortest_distances_Å": {"its S to the face's Ta": 2.76}, "bader_charge_of_the_bound_molecule_e": 0.12, "binding_energy_eV": {"r²SCAN+rVV10": -1.26, "rev-vdW-DF2": -1.14, "optB88-vdW": -1.41, "HSE06-D3(BJ)": -1.38, "ωB97M-V": -1.31, "spread": "0.27 eV (21%)"}, "vibrations": "calculated", "desorption": {"log10_prefactor_per_second_at_250_C": 18.2, "log10_rate_constant_per_second": {"r²SCAN+rVV10": [4.6, 7.2, 9.0], "rev-vdW-DF2": [6.0, 8.4, 9.9], "optB88-vdW": [2.8, 5.8, 7.8], "HSE06-D3(BJ)": [3.2, 6.1, 8.0], "ωB97M-V": [4.0, 6.7, 8.5], "spread": [3.2, 2.6, 2.1]}}}, "fastest_reaction_by_r²SCAN+rVV10_at_250_C": {"equation": "OH* + BuSH → SBu* + H₂O", "doubts": ["Some of these results are doubtful; see the notes after them."], "sort": "condensation of its S–H with the face's O–H group", "lengths_at_its_top_Å": {"S–H, parting": 1.59, "H–O, forming": 1.26, "Ta–S, forming": 2.63}, "desorption_barrier_of_the_by_product_eV": {"r²SCAN+rVV10": 0.76, "rev-vdW-DF2": 0.66, "optB88-vdW": 0.74, "HSE06-D3(BJ)": 0.69, "ωB97M-V": 0.78, "spread": "0.12 eV (16%)"}, "vibrations": "calculated", "log10_prefactor_per_second_at_250_C": 12.3, "notes_on_the_results": {"doubts": ["Another proposed path, which might be lower, came to nothing in DFT.", "A path with a saddle 0.34 eV lower was passed over, for its poorer product or its other stages."]}}, "other_reactions": [{"equation": "BuSH → SBu* + H*, by S–H scission", "r²SCAN+rVV10": {"reaction_energy_eV": -0.71}, "notes_on_the_results": {"doubts": ["At 250 °C its product mostly falls back."]}}]}}, "inhibitor_layers": {"Ru(0001)": {"form": "a layer of C₄H₉S from BuSH, held by S–Ru bonds (BuSH → C₄H₉S* + ½ H₂)", "molecules_in_the_cell": 9, "molecules_per_nm2": 5.7, "height_Å": 7.7, "bonds_to_the_face": {"S–Ru": {"for_each_molecule": 2.8, "mean_Å": 2.37}}, "share_of_the_face_hidden_from_above": 0.99, "widest_opening_from_above_Å": 0.2, "widest_opening_with_one_missing_Å": 2.3, "energy_of_adding_the_first_eV": {"r²SCAN+rVV10": -2.93, "rev-vdW-DF2": -2.64, "optB88-vdW": -2.6, "spread": "0.33 eV (11%)"}, "loss_by_heat": {"equation": "C₄H₉S* → C₄H₉* + S*", "doubts": ["Some of these results are doubtful; see the notes after them."], "reaction_energy_eV": {"r²SCAN+rVV10": 0.16, "rev-vdW-DF2": 0.11, "optB88-vdW": 0.09, "spread": "0.07 eV (44%)"}, "vibrations": "calculated and estimated", "log10_rate_of_crossing_its_top_per_molecule_per_second": {"r²SCAN+rVV10": [4.7, 6.3, 7.4], "rev-vdW-DF2": [5.4, 6.8, 7.8], "optB88-vdW": [5.0, 6.5, 7.6], "spread": [0.7, 0.5, 0.4]}, "notes_on_the_results": {"doubts": ["By r²SCAN+rVV10 at 250 °C its product mostly falls back, so its rate of crossing is an upper limit on its decomposing by this path.", "In C₄H₉S* → C₄H₉* + S* nothing was followed to the gas. Its products were reached by no joined path, and may still lie far above their lowest places. So the molecule may decompose nearly as fast as it crosses that top.", "Its reaction energy is that of a lower form of the product, to which no way was calculated.", "The layer is crowded, in that its weakest molecule gains 1.0 eV less than a lone one in r²SCAN+rVV10. Any one molecule's loss can relieve that, so a fast loss may only thin the layer.", "Some states of C₄H₉S* → C₄H₈ + SH* were found at another of the layer's molecules than its first path, so the atoms that are listed for those may be a bystander's."]}}, "loss_by_H₂": {"equation": "C₄H₉S* + H₂ → BuSH + H*", "doubts": ["Some of these results are doubtful; see the notes after them."], "note": "In r²SCAN+rVV10 its top is crossed far faster than this, and the rate is set by the escape of what leaves.", "reaction_energy_with_the_by_product_adsorbed_eV": {"r²SCAN+rVV10": 0.46, "rev-vdW-DF2": 0.58, "optB88-vdW": 0.65, "spread": "0.19 eV (41%)"}, "reaction_energy_with_the_by_product_in_the_gas_eV": {"r²SCAN+rVV10": 1.57, "rev-vdW-DF2": 1.49, "optB88-vdW": 1.74, "spread": "0.25 eV (16%)"}, "vibrations": "calculated", "log10_rate_per_molecule_per_second": {"r²SCAN+rVV10": [-9.5, -5.2, -2.9], "rev-vdW-DF2": [-7.8, -4.5, -2.4], "optB88-vdW": [-10.8, -6.9, -4.3], "spread": [3.0, 2.4, 1.9]}, "notes_on_the_results": {"doubts": ["Another proposed path, which might be lower, came to nothing in DFT.", "A stretch of its way has no located saddle, and a higher one may lie there.", "Its saddle is very loose, or another motion's.", "This is of H₂'s binding. No bound state of the whole molecule was found.", "The layer is crowded, in that its weakest molecule gains 1.0 eV less than a lone one in r²SCAN+rVV10. Any one molecule's loss can relieve that, so a fast loss may only thin the layer."]}}}, "Ta₂O₅": {"form": "a layer of C₄H₉S from BuSH, held by S–Ta bonds, in place of some of the face's OH (BuSH + OH* → C₄H₉S* + H₂O)", "molecules_in_the_cell": 4, "molecules_per_nm2": 3.1, "height_Å": 3.6, "bonds_to_the_face": {"S–Ta": {"for_each_molecule": 1.2, "mean_Å": 2.51}}, "share_of_the_face_hidden_from_above": 0.87, "widest_opening_from_above_Å": 2.2, "widest_opening_with_one_missing_Å": 3.6, "face's_protons_left_in_the_cell": {"O–H": 2}, "energy_of_adding_the_first_eV": {"r²SCAN+rVV10": -0.2, "rev-vdW-DF2": -0.18, "optB88-vdW": -0.34, "HSE06-D3(BJ)": -0.5, "ωB97M-V": -0.22, "spread": "0.32 eV (160%)"}, "loss_by_heat": {"equation": "C₄H₉S* → C₄H₈ + S* + H*", "reaction_energy_with_the_by_product_in_the_gas_eV": {"r²SCAN+rVV10": 1.96, "rev-vdW-DF2": 1.89, "optB88-vdW": 2.03, "HSE06-D3(BJ)": 2.01, "ωB97M-V": 1.97, "spread": "0.14 eV (7%)"}, "vibrations": "calculated", "log10_rate_per_molecule_per_second": {"r²SCAN+rVV10": [-8.2, -4.2, -1.4], "rev-vdW-DF2": [-6.9, -3.1, -0.4], "optB88-vdW": [-7.1, -3.2, -0.6], "HSE06-D3(BJ)": [-10.1, -5.6, -2.6], "ωB97M-V": [-12.0, -7.2, -3.9], "spread": [5.1, 4.1, 3.5]}}, "loss_by_H₂": {"equation": "C₄H₉S* + H₂ → BuSH + H*", "reaction_energy_with_the_by_product_in_the_gas_eV": {"r²SCAN+rVV10": 1.56, "rev-vdW-DF2": 1.51, "optB88-vdW": 1.72, "HSE06-D3(BJ)": 1.57, "ωB97M-V": 1.46, "spread": "0.26 eV (17%)"}, "vibrations": "calculated", "log10_rate_per_molecule_per_second": {"r²SCAN+rVV10": [-10.3, -7.6, -5.8], "rev-vdW-DF2": [-10.8, -8.1, -6.2], "optB88-vdW": [-11.6, -8.4, -6.4], "HSE06-D3(BJ)": [-10.8, -8.0, -6.2], "ωB97M-V": [-11.4, -8.6, -6.7], "spread": [1.3, 1.0, 0.9]}}, "notes_on_the_results": {"doubts": ["At 200 °C, with the inhibitor at 100 Pa and what it gives off at 0.1 Pa, this layer's free energy is about 0.3 eV a cell above that of a layer of 2 molecules, by r²SCAN+rVV10 and a lone molecule's thermal terms. So it would fill only with more of the inhibitor, or less of that gas."]}}}, "precursor_on_a_full_layer": {"Ru(0001)": {"note": "These take the layer as given, though r²SCAN+rVV10 doesn't show it to stay at 150 or 250 or 350 °C.", "whole_molecule": {"held_by": "no bond or hydrogen bond, going by distances", "shortest_distances_Å": {"its C to an inhibitor's H": 2.79}, "height_of_its_Ru_above_the_undisturbed_layer's_highest_heavy_atom_Å": 3.1, "bader_charge_of_the_bound_molecule_e": -0.01, "binding_energy_eV": {"r²SCAN+rVV10": -0.4, "rev-vdW-DF2": -0.31, "optB88-vdW": -0.5, "spread": "0.19 eV (48%)"}, "vibrations": "estimated", "desorption": {"log10_rate_constant_per_second": {"r²SCAN+rVV10": ["at once", "at once", "at once"], "rev-vdW-DF2": ["at once", "at once", "at once"], "optB88-vdW": [12.9, "at once", "at once"]}}}}, "Ta₂O₅": {"cell": "1.27 nm², with 150 atoms in the slab and its layer, 1×1 k-points and a cutoff of 540 eV", "whole_molecule": {"held_by": "no bond or hydrogen bond, going by distances", "shortest_distances_Å": {"its O to an inhibitor's H": 2.51}, "height_of_its_Ru_above_the_undisturbed_layer's_highest_heavy_atom_Å": 0.6, "bader_charge_of_the_bound_molecule_e": -0.02, "binding_energy_eV": {"r²SCAN+rVV10": -0.69, "rev-vdW-DF2": -0.55, "optB88-vdW": -0.85, "HSE06-D3(BJ)": -0.68, "spread": "0.30 eV (43%)"}, "vibrations": "estimated", "desorption": {"log10_prefactor_per_second_at_250_C": 17.6, "log10_rate_constant_per_second": {"r²SCAN+rVV10": [10.6, 12.0, 12.9], "rev-vdW-DF2": [12.3, "at once", "at once"], "optB88-vdW": [8.7, 10.5, 11.6], "HSE06-D3(BJ)": [10.8, 12.1, 13.0], "spread": [3.6, null, null]}}}, "fastest_reaction_by_r²SCAN+rVV10_at_250_C": {"equation": "O–H* + Ru(tmm)(CO)₃ → O–Ru(CO)₃(tmm·H)*", "doubts": ["Some of these results are doubtful; see the notes after them."], "sort": "addition of the face's O–H to its tmm ligand and its Ru", "lengths_at_its_top_Å": {"O–H, parting": 1.52, "H–C, forming": 1.24, "Ru–O, forming": 3.03}, "vibrations": "calculated and estimated", "log10_prefactor_per_second_at_250_C": 12.6, "notes_on_the_results": {"doubts": ["Other bonds changed too, or an inhibitor was pushed up, and the energies include that."]}}, "other_reactions": [{"equation": "Ru(tmm)(CO)₃ → Ru(tmm)(CO)₂* + CO", "doubts": ["Its by-product was started where a simple model of dispersion holds it well, so it may bind more strongly elsewhere on the surface.", "Some of these results are doubtful; see the notes after them."], "r²SCAN+rVV10": {"reaction_energy_with_the_by_product_in_the_gas_eV": 1.0}, "notes_on_the_results": {"doubts": ["Its saddle wasn't followed down to the reactants and the products.", "Its saddle comes from an annealed start. The first start gave only a constrained structure, which lay at about its product's level or under it. A lower saddle may exist."]}}, {"equation": "[C₄H₉S]* + Ru(tmm)(CO)₃ → [C₄H₉S]Ru(tmm)(CO)₂* + CO, where the inhibitor's group is in square brackets", "doubts": ["Some of these results are doubtful; see the notes after them."], "r²SCAN+rVV10": {"reaction_energy_with_the_by_product_in_the_gas_eV": 0.94}, "notes_on_the_results": {"doubts": ["Its saddle wasn't followed down to the reactants and the products.", "Other bonds changed too, or an inhibitor was pushed up, and the energies include that."]}}]}}, "precursor_on_a_layer_with_one_molecule_missing": {"Ru(0001)": {"note": "These take the layer as given, though r²SCAN+rVV10 doesn't show it to stay at 150 or 250 or 350 °C.", "not_searched": ["The products of scission of its Ru–CO bond didn't keep their bonds as DFT relaxed them."], "whole_molecule": {"held_by": "no bond or hydrogen bond, going by distances", "shortest_distances_Å": {"its H to an inhibitor's H": 2.17}, "height_of_its_Ru_above_the_undisturbed_layer's_highest_heavy_atom_Å": 2.1, "bader_charge_of_the_bound_molecule_e": -0.01, "binding_energy_eV": {"r²SCAN+rVV10": -0.52, "rev-vdW-DF2": -0.46, "optB88-vdW": -0.69, "spread": "0.23 eV (44%)"}, "vibrations": "estimated", "desorption": {"log10_rate_constant_per_second": {"r²SCAN+rVV10": [12.7, "at once", "at once"], "rev-vdW-DF2": ["at once", "at once", "at once"], "optB88-vdW": [10.6, 12.0, 12.8]}}}, "fastest_reaction_by_r²SCAN+rVV10_at_250_C": {"equation": "Ru(tmm)(CO)₃ → C₇H₅O₃Ru* + H*, by C–H scission", "doubts": ["Some of these results are doubtful; see the notes after them."], "sort": "scission of one of its C–H bonds", "lengths_at_its_top_Å": {"C–H, parting": 1.51}, "vibrations": "estimated", "log10_prefactor_per_second_at_250_C": 11.2, "notes_on_the_results": {"doubts": ["By r²SCAN+rVV10 at 250 °C its H could return within a second, so its rate holds only if that H is carried off.", "Its saddle wasn't followed down to the reactants and the products."]}}, "other_reactions": [{"doubts": ["Some of these results are doubtful; see the notes after them."], "r²SCAN+rVV10": {"reaction_energy_with_the_by_product_in_the_gas_eV": 0.19}, "notes_on_the_results": {"doubts": ["Its top is a constrained structure, and no saddle.", "Its top is a structure with its bonds held at the far end of the learned potential's path, which was still rising there.", "The path was still rising at its top, so the true one may be higher, unless that rise was only the springs' strain.", "In the learned potential its products didn't keep the equation's bonds while they lay together on the surface, so only their energy apart is given.", "Other bonds changed too, or an inhibitor was pushed up, and the energies include that."]}}]}, "Ta₂O₅": {"cell": "1.27 nm², with 138 atoms in the slab and its layer, 1×1 k-points and a cutoff of 540 eV", "whole_molecule": {"held_by": "hydrogen bonding of its O to the face's H", "shortest_distances_Å": {"its O to the face's H": 2.13}, "height_of_its_Ru_above_the_undisturbed_layer's_highest_heavy_atom_Å": -2.0, "bader_charge_of_the_bound_molecule_e": -0.01, "binding_energy_eV": {"r²SCAN+rVV10": -0.98, "rev-vdW-DF2": -0.9, "optB88-vdW": -1.25, "HSE06-D3(BJ)": -1.09, "ωB97M-V": -1.05, "spread": "0.35 eV (36%)"}, "vibrations": "estimated", "desorption": {"log10_prefactor_per_second_at_250_C": 17.6, "log10_rate_constant_per_second": {"r²SCAN+rVV10": [7.2, 9.2, 10.6], "rev-vdW-DF2": [8.2, 10.0, 11.2], "optB88-vdW": [4.0, 6.6, 8.3], "HSE06-D3(BJ)": [5.8, 8.1, 9.6], "ωB97M-V": [6.3, 8.5, 9.9], "spread": [4.2, 3.4, 2.9]}}}, "fastest_reaction_by_r²SCAN+rVV10_at_250_C": {"equation": "O–H* + Ru(tmm)(CO)₃ → O–Ru(CO)₃(tmm·H)*", "doubts": ["Some of these results are doubtful; see the notes after them."], "sort": "addition of the face's O–H to its tmm ligand and its Ru", "lengths_at_its_top_Å": {"O–H, parting": 1.38, "H–C, forming": 1.34, "Ru–O, forming": 3.22}, "vibrations": "calculated and estimated", "log10_prefactor_per_second_at_250_C": 12.4, "notes_on_the_results": {"doubts": ["By r²SCAN+rVV10 at 250 °C its product mostly falls back, so its rate rests on the assumed further step, and would be higher if that is quicker.", "Its saddle wasn't followed down to the reactants and the products."]}}, "other_reactions": [{"equation": "Ru(tmm)(CO)₃ → Ru(tmm)(CO)₂* + CO", "doubts": ["Some of these results are doubtful; see the notes after them."], "r²SCAN+rVV10": {"reaction_energy_with_the_by_product_in_the_gas_eV": 1.0}, "notes_on_the_results": {"doubts": ["Its saddle wasn't followed down to the reactants and the products.", "The search took the layer to a lower form. Relaxed alone in r²SCAN+rVV10, it lies 0.11 eV lower for the reaction's top, and that energy counts from it. No barrier to the layer's change was calculated."]}}, {"equation": "[C₄H₉S]* + Ru(tmm)(CO)₃ → [C₄H₉S]Ru(tmm)(CO)₂* + CO, where the inhibitor's group is in square brackets", "doubts": ["Some of these results are doubtful; see the notes after them."], "r²SCAN+rVV10": {"reaction_energy_with_the_by_product_in_the_gas_eV": 0.75}, "notes_on_the_results": {"doubts": ["Its saddle wasn't followed down to the reactants and the products."]}}]}}, "comparison": {"about": "These are calculated steps on ideal slabs, and no forecast of whether or where a film grows, even where the methods agree. A rule that we built on such steps called 22 of 50 published cases of selective deposition rightly (44%), where always saying “no selectivity” gets 25. What follows comes from the same states as the rates above. The precursor's uptake is how often an empty site gains it for at least a second. Where the bound molecule stays that long, every collision is assumed to count, less any that a calculated saddle before that state turns back. Otherwise it's the collisions times the chance of its likeliest reaction that leaves its central atom there. It has a range where a product can fall back or carry that atom off, or where the whole molecule, if it ignored its neighbours, would fill most sites but leaves within a second, as the further step that uses that state up takes a second or no time. Where r²SCAN+rVV10 has a by-product leave within that second, its calculated exit is the further step, and gives no range. By our own criterion the inhibitor stays where a lone molecule takes the layer's form within 100 s at 100 Pa, and then can't return to the gas within a second. A form that loses an H to a metal, or an acidic one to a bare metallic nitride's N or a metal's adsorbed O (whose hop to the metal is assumed), stays instead unless it's over 0.2 eV uphill in free energy, with that H adsorbed or gone as H₂ at 0.1 Pa, and always where we lack the H's energy. The layer is then taken to be complete, unless heat removes one of its molecules, or takes one over the top of a scission on a metal (other than a β hydrogen's), within a second, which may only thin it, and the precursor then has no rate. Nor has it where a form that wouldn't last crosses such a top, or loses one of two fragments other than H, sooner than it returns to the gas. Otherwise, where no form stays the surface is taken to be clean, though a few molecules may still break there, and where only another form does, whose layer wasn't calculated, the precursor has no rate. A layer is full by our own cut-off on what a further molecule gains, and a missing molecule's site is as it was before the inhibitor came. Further bonds, cross-links and reactions of a molecule's leftover ligands are left out, and only a few sorts of loss were searched. A form that has given off a by-product is assumed not to return, though on a hydroxylated oxide it might, by taking a neighbouring OH's proton.", "the_inhibitor's_fate": {"Ru(0001)": {"r²SCAN+rVV10": ["thins or decomposes", "thins or decomposes", "thins or decomposes"], "rev-vdW-DF2": ["thins or decomposes", "thins or decomposes", "thins or decomposes"], "optB88-vdW": ["thins or decomposes", "thins or decomposes", "thins or decomposes"]}, "Ta₂O₅": {"r²SCAN+rVV10": ["stays but may not fill its layer", "stays but may not fill its layer", "stays but may not fill its layer"], "rev-vdW-DF2": ["stays", "stays", "stays"], "optB88-vdW": ["stays", "stays", "stays"], "HSE06-D3(BJ)": ["stays", "stays", "stays"], "ωB97M-V": ["reacts too slowly to stay", "stays but may not fill its layer", "stays"]}}, "log10_of_the_precursor's_uptake_on_Ru(0001)_over_that_on_Ta₂O₅": {"without the inhibitor": {"r²SCAN+rVV10": [7.5, 7.0, 7.5], "rev-vdW-DF2": [8.4, 8.0, "7.2 to 9.3"], "optB88-vdW": [5.2, 5.1, "5.0 to 6.2"], "spread": [3.2, 2.9, 3.1]}}, "at_250_C": {"the inhibitor": "By r²SCAN+rVV10, on Ru(0001) the inhibitor thins or decomposes, and on Ta₂O₅ it stays but may not fill its layer. On Ru(0001) heat breaks up a better-held molecule of the layer in very roughly 10^-6 s (C₄H₉S* → C₄H₉* + S*, +0.2 eV), though its fragments may rejoin. What that leaves can differ from the calculated gap. On Ta₂O₅ the full layer's free energy is about 0.2 eV a cell above that of 2 of its 4 molecules, with its by-product at 0.1 Pa, so it may not fill.", "without the inhibitor": "By r²SCAN+rVV10, on Ru(0001) the precursor binds by 4.2 eV and stays, and is assumed to be taken up at every collision, which is an upper limit, as any barrier on its way in is left out. On Ru(0001) its bound state already has a bond far longer than in the gas, and so is partly reacted. On Ta₂O₅ the precursor is taken up by reacting (O–H* + Ru(tmm)(CO)₃ → O–Ru(CO)₃(tmm·H)*), at about 10^-3 s⁻¹. On Ta₂O₅ that reaction may have an easier way than the one that is given, so the rate may be too low. Its calculated uptake is at least tenfold faster on Ru(0001) by all 3 methods."}}, "run_times": {"about": "Measured hours of all the calculations that this pair draws on, most of which other records share. A card is a GPU.", "programs": ["dft", "dft", "PET-MAD-S 1.6.0", "dft-python", "simple-dftd3 1.7"], "r²SCAN+rVV10": {"core_hours": 2425.0}, "rev-vdW-DF2": {"core_hours": 322.81}, "optB88-vdW": {"core_hours": 334.94}, "HSE06-D3(BJ)": {"core_hours": 60.3, "card_hours": 0.2}, "ωB97M-V": {"core_hours": 120.67, "card_hours": 0.49}, "searches, and other runs": {"core_hours": 1159.67, "card_hours": 0.41}}}